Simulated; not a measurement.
{"formula": "C14H13BrClN3O3", "space_group": "P-1", "property": "effective masses", "method": {"name": "r²SCAN+rVV10 without spin–orbit coupling or phonons, as the bare bands' conductivity masses, averaged over each edge's carriers at 300 K", "program": "The DFT code and BoltzTraP2 26.3.1"}, "notes": ["A carrier's mass is the harmonic mean over directions.", "The distance to the next band is the least at one k-point, among the states within 0.1 eV of the edge.", "A density-of-states mass gives the effective density of states at 300 K, and can lie under the conductivity mass where a band isn't parabolic.", "Values are capped at 50 mₑ. A heavier mass is only rough, and the interpolation's noise can make it far too light.", "Coordinates of k are in the reciprocal axes of the conventional cell.", "The remaining notes are on the crystal's structure and ground state.", "In a crystal of molecules, the gap in r²SCAN+rVV10 was typically 35 to 45% narrower than by G₀W₀ in our tests."], "values": {"electron_mass_mₑ": 6.6, "electron_masses_by_direction_mₑ": {"at 15° from the normal to the bc plane": 3.0, "at 10° from [01−1]": 8.4, "at 22° from [011]": "over 50"}, "electron_density_of_states_mass_mₑ": 7.9, "effective_density_of_conduction_states_at_300_K_per_cm3": 5.6e+20, "conduction_bottom_at": "zone-boundary point k = (0.5, 0, 0.5)", "distance_to_the_next_conduction_band_eV": 0.21, "hole_mass_mₑ": 8.2, "hole_masses_by_direction_mₑ": {"at 3° from [01−1]": 4.5, "at 5° from a": 9.0, "at 23° from [011]": 29}, "hole_density_of_states_mass_mₑ": 6.2, "effective_density_of_valence_states_at_300_K_per_cm3": 3.8e+20, "valence_top_at": "zone-boundary point k = (0.5, 0.5, 0)", "distance_to_the_next_valence_band_eV": 0.1}, "structure": {"cell": {"a": 7.223, "b": 8.513, "c": 12.092, "alpha": 81.13, "beta": 76.9, "gamma": 84.14}, "sites": [["C", "2i", 0.0137, 0.3656, 0.3184], ["C", "2i", 0.0293, 0.1905, 0.1742], ["C", "2i", 0.0673, 0.3368, 0.2041], ["C", "2i", 0.0594, 0.9222, 0.7386], ["C", "2i", 0.0715, 0.7506, 0.5985], ["C", "2i", 0.1087, 0.8954, 0.6252], ["C", "2i", 0.1597, 0.4586, 0.1188], ["C", "2i", 0.3514, 0.5137, 0.8229], ["C", "2i", 0.3833, 0.8697, 0.1081], ["C", "2i", 0.3853, 0.2905, 0.4587], ["C", "2i", 0.4201, 0.1088, 0.3337], ["C", "2i", 0.4544, 0.637, 0.7361], ["C", "2i", 0.4796, 0.4019, 0.3745], ["C", "2i", 0.4864, 0.7872, 0.7571], ["H", "2i", 0.0396, 0.4787, 0.3407], ["H", "2i", 0.1383, 0.2531, 0.0171], ["H", "2i", 0.18, 0.5714, 0.1456], ["H", "2i", 0.1814, 0.9843, 0.5595], ["H", "2i", 0.1744, 0.9026, 0.0252], ["H", "2i", 0.3075, 0.8195, 0.1933], ["H", "2i", 0.3159, 0.6535, 0.9588], ["H", "2i", 0.3296, 0.3174, 0.5456], ["H", "2i", 0.3896, 0.9977, 0.1059], ["H", "2i", 0.3956, -0.0104, 0.3209], ["H", "2i", 0.4372, 0.8268, 0.8405], ["H", "2i", 0.5275, 0.8139, 0.092], ["H", "2i", 0.4981, 0.4819, 0.6073], ["O", "2i", 0.073, 0.1592, 0.0653], ["O", "2i", 0.2937, 0.8381, 0.0209], ["O", "2i", 0.314, 0.3896, 0.7962], ["N", "2i", 0.2148, 0.4318, 0.0138], ["N", "2i", 0.3035, 0.5451, 0.9342], ["N", "2i", 0.3564, 0.1457, 0.4394], ["Br", "2i", 0.1291, 0.1125, 0.7763], ["Cl", "2i", 0.136, 0.7164, 0.4563]], "relaxed_in": "r²SCAN+rVV10", "starting_structure": "a measured one from the Crystallography Open Database"}, "ground_state": {"method": "r²SCAN+rVV10", "program": "dft", "energy_above_hull_meV_per_atom": 330, "magnetic_order": "none"}, "notes_on_the_results": {"notes": ["The conduction band comes within 0.02 eV of its bottom at the zone-boundary point k = (0.5, 0.5, 0) too.", "Electrons, whose edge lies at the zone-boundary point k = (0.5, 0, 0.5): 3.03 mₑ at 15° from the normal to the bc plane, 8.41 at 10° from [01−1] and 130 at 22° from [011], with a harmonic mean of 6.57. Their band comes within 0.02 eV of that edge at the zone-boundary point k = (0.5, 0.5, 0), where the gap counts as direct. Their density-of-states mass, with all bands and valleys, is 7.90 mₑ. At the edge's own wavevector, the next band lies 0.51 eV higher. Among the states within 0.1 eV of the edge, that vertical distance falls to about 0.21 eV.", "The remaining notes are on the crystal's structure and ground state.", "Its volume ends 7% smaller than in the measured structure from which it began. The calculation leaves out thermal and zero-point expansion."], "on_the_method": {"known_error": "We have no test on crystals of molecules or on bands as narrow as its electrons' and holes', whose masses depend strongly on the functional, and whose real carriers often hop as small polarons."}}, "run_times": {"this_property": ["r²SCAN+rVV10 single point with band energies, 5 runs (70 atoms, 18 k-points): from 23 s (bands at 95 k-points) to 3.0 min (bands at 320 k-points) on 16 vCPUs, summing to 6.6 min.", "BoltzTraP2, band interpolation and Boltzmann transport (70 atoms, 4 bands, 390 irreducible k-points): 3 s on 4 vCPUs (Intel Xeon).", "Together these used 1.8 vCPU-hours."]}}